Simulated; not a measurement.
{"formula": "Y4As3Te", "space_group": "Pmmm", "property": "Bader charges", "method": {"name": "r²SCAN+rVV10, with Bader's analysis of the density", "program": "our DFT code", "known_error": "In our tests on over 100 crystals, our DFT code's and VASP's mean charges of an element differed by 0.01 e in the median, and by about 0.3 e at most, in perchlorates, where our DFT code's match a calculation with all the electrons."}, "notes": ["A Bader charge is not an oxidation state: in a salt it's usually smaller, and in an alloy it also counts how the atoms share the space.", "Our own script averages the atoms' charges, and gives any maximum of the density on a bond between two like atoms of a non-metal or metalloid to those atoms.", "Electrons between the atoms, as in an electride, count as an atom's unless the density has a maximum there.", "The values leave out spin–orbit coupling."], "caution": "The crystal's structure or ground state is in some doubt; see the notes after the results.", "values": {"mean_charges_e": {"Y": 1.78, "As": -1.9, "Te": -1.44}, "mean_basin_volumes_Å3": {"Y": 15.9, "As": 34.3, "Te": 37.7}}, "structure": {"cell": {"a": 4.146, "b": 5.897, "c": 8.353}, "sites": [["Y", "1a", 0, 0, 0], ["Y", "1c", 0, 0, 0.5], ["Y", "2t", 0.5, 0.5, 0.2293], ["As", "1e", 0, 0.5, 0], ["As", "2s", 0.5, 0, 0.2508], ["Te", "1g", 0, 0.5, 0.5]], "relaxed_in": "r²SCAN+rVV10", "starting_structure": "a calculated one from the Alexandria database"}, "ground_state": {"method": "r²SCAN+rVV10", "program": "our DFT code", "energy_above_hull_meV_per_atom": 31, "magnetic_order": "none"}, "notes_on_the_results": {"notes": ["The remaining notes are on the crystal's structure and ground state.", "The crystal lies 31 meV per atom above another structure of this formula, one built by analogy with a form of Y₄P₃Te, in space group P6_3/mmc."]}, "run_times": {"this_property": ["Our DFT code, r²SCAN+rVV10 single point with Bader charges (8 atoms, 420 k-points): 32 s on 4 vCPUs (AMD EPYC)."]}}